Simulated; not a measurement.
{"formula": "NH6AsO4", "space_group": "I-42d", "property": "the elastic constants, and the bulk, shear and Young's moduli", "method": {"name": "small strains, starting from the crystal as relaxed in LDA", "program": "our DFT code", "run_in": "LDA", "as_run": ["Our DFT code strained the relaxed crystal, in LDA."], "in_general": "The cell is strained slightly along each independent direction, its atoms are relaxed, and the elastic constants are read from the stresses, in the ground state's own method and magnetic order. The moduli are Hill's means for a dense polycrystal at 0 K. They say how a perfect crystal gives at first, and nothing of when it yields or breaks. Our DFT code, VASP or ABINIT gives the forces and stresses, and our own scripts fit the constants to them. Outside our DFT code they also relax the atoms, and they correct VASP's stress for its cutoff.", "caveats": ["In the real crystal, the H of each of the shortest hydrogen bonds lies in one of two places at random. Here it lies midway between them."]}, "notes": ["Our DFT code strained the relaxed crystal, in LDA."], "caution": "Some of these results are doubtful; see the notes after them.", "structure": {"cell": {"a": 7.453, "c": 7.698}, "sites": [["N", "4a", 0, 0, 0], ["H", "8d", 0.3382, 0.25, 0.125], ["H", "16e", 0.0196, 0.6151, 0.3259], ["As", "4b", 0, 0, 0.5], ["O", "16e", 0.0888, 0.6663, 0.8717]], "relaxed_in": "LDA", "starting_structure": "a calculated one from the Materials Project"}, "values": {"bulk_modulus_in_GPa": null, "shear_modulus_in_GPa": null, "Young's_modulus_in_GPa": null}, "notes_on_the_results": {"notes": ["Stiffness: no reliable result. Two cells with opposite strains lie on average 0.11 meV per atom lower than they would if their stress were linear in the strain, so the stresses give no reliable elastic constants. That happens where the atoms are about to shift off their places, and any strain of that kind tips them.", "A linear fit to the stresses all the same gives, in GPa, C₁₁ = 117, C₁₂ = 38.5, C₁₃ = 28.3, C₃₃ = 27.9, C₄₄ = 7.0, C₆₆ = 5.0 (atoms relaxed under strains of about 1%, x along a and y in the plane of a and b). Hill's mean of those gives a bulk modulus of 39.1 GPa and a shear modulus of 11.5 GPa. These numbers may be far off, and don't count as results."]}, "run_times": {"this_calculation": ["Our DFT code, LDA relaxation in a fixed cell for the elastic constants, 5 runs (24 atoms, 5×5×5 k-mesh): from 2 s (1 step) to 96 s (15 steps) on 16 vCPUs (AMD EPYC), summing to 3.5 min."]}}